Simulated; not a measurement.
{"formula": "Na2PuSnS4", "space_group": "P2/m", "property": "electric field gradients and quadrupole couplings", "method": {"name": "r²SCAN", "program": "dft", "known_error": "In our tests on 74 crystals, none a known magnet or with a U, 83 quadrupole couplings lay typically 10% from the measured ones, but small ones can be far off, and in four salts with nearly degenerate d orbitals Fe's Mössbauer splittings were mostly 1.6 to 3 times too large."}, "notes": ["The gradients are for atoms at rest. Vzz is the tensor's principal value of largest size. A coupling is the size of eQVzz/h, for the isotope's tabulated quadrupole moment Q (Stone, IAEA, INDC(NDS)-0833, 2021). A site's number counts its element's sites in the structure's order.", "Spin–orbit coupling is left out, which can move the gradients at and beside Pu and Sn. In our tests it moved some heavy elements' by next to nothing, and Bi's in Bi₂Se₃ by over half.", "The gradients are those of the magnetic state, whose order, uneven filling of the orbitals or slight distortion can give a site a gradient or an asymmetry that the structure's symmetry forbids. Where it makes a site's atoms differ, the largest is given. An NQR line leaves out the hyperfine field of that order, which would split it.", "The remaining notes are on the crystal's structure and ground state.", "A partly filled 5f shell has several states in r²SCAN, and a calculation can end in one that is up to 0.1 eV per atom above the lowest, with another gap and another ranking of the magnetic orders.", "r²SCAN puts the filled 5f levels of plutonium too high and the empty ones too low, which can close a gap.", "r²SCAN can give a metal moments that are too large, or that the real one lacks, and can choose the wrong order."], "caution": "Some of these results are doubtful; see the notes after them.", "values": {"sites": {"Na1": {"Vzz_1e21_V_per_m2": -0.22, "asymmetry": 0.57, "Vzz_axis": "at 52° to its shortest bond (to S)", "isotope": "23Na", "quadrupole_coupling_size_MHz": 0.541, "highest_NQR_line_MHz": 0.285}, "Na2": {"Vzz_1e21_V_per_m2": -0.13, "asymmetry": 0.33, "Vzz_axis": "at 45° to its shortest bond (to S)", "isotope": "23Na", "quadrupole_coupling_size_MHz": 0.333, "highest_NQR_line_MHz": 0.169}, "Pu": {"Vzz_1e21_V_per_m2": null}, "Sn": {"Vzz_1e21_V_per_m2": 1.43, "asymmetry": 0.26}, "S1": {"Vzz_1e21_V_per_m2": 7.62, "asymmetry": 0.22, "isotope": "33S", "quadrupole_coupling_size_MHz": 12.8, "highest_NQR_line_MHz": 6.44}, "S2": {"Vzz_1e21_V_per_m2": -6.97, "asymmetry": 0.33, "isotope": "33S", "quadrupole_coupling_size_MHz": 11.7, "highest_NQR_line_MHz": 5.95}}}, "structure": {"cell": {"a": 6.964, "b": 4.021, "c": 7.003, "beta": 109.2}, "sites": [["Na", "1a", 0, 0, 0], ["Na", "1f", 0, 0.5, 0.5], ["Pu", "1e", 0.5, 0.5, 0], ["Sn", "1g", 0.5, 0, 0.5], ["S", "2m", 0.271, 0, 0.7523], ["S", "2n", 0.2722, 0.5, 0.2574]], "relaxed_in": "r²SCAN", "starting_structure": "a calculated one from the Alexandria database"}, "ground_state": {"method": "r²SCAN", "program": "dft", "energy_above_hull_meV_per_atom": 47, "magnetic_order": "antiferromagnetic"}, "notes_on_the_results": {"notes": ["In 10²¹ V/m², Vzz comes out as +16.4 (asymmetry 0.02) at Pu. That isn't given as a value, since the f shell may be partly filled, and this calculation can't be relied on for which of its orbitals are filled.", "At Sn, S1 and S2, a coarser mesh of k-points may change the gradient by up to a quarter, or by 0.04 × 10²¹ V/m² where it is small.", "The remaining notes are on the crystal's structure and ground state.", "The ground state's moments on plutonium are the spins alone, without the orbital moments that spin–orbit coupling brings. The real moments on plutonium, and their order, may be quite different, or they may vanish.", "Spin–orbit coupling takes the ground state's density of states at the Fermi level from 0.29 to 0.69 per eV per atom. So large a change may come from a sharp peak, and is then unreliable."]}, "run_times": {"this_property": ["r²SCAN single point with electric field gradients, 2 runs (16 atoms, spin-polarised): 82 s (216 k-points) and 3.1 min (512 k-points) on 16 vCPUs (Intel Xeon)."]}}